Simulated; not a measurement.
{"formula": "CuCo3S8", "space_group": "R-3", "property": "orbital make-up of the electronic states", "method": {"name": "r²SCAN, with Löwdin's projections of the states", "program": "our DFT code", "known_error": "In our tests on 61 crystals, our DFT code and VASP agreed within 0.05 eV on a centre and 1 point on a share nine times in ten, but another choice of orbitals often changes a share by 10 to 60% of itself, and typically moves a centre by 0.1 eV, or by 0.3 for an early metal's d and 0.7 for a metal's p."}, "notes": ["Our DFT code projects the states on free atoms' orbitals, made orthogonal by Löwdin's method, and our own script averages over energy, so counts and shares are approximate.", "A shell's centre is the mean energy of the middle 80% of its filled states, over all its element's atoms, and its marks are the means around their 10% and 90% points. Its count includes its share of the bonds, so a formally empty shell has one too.", "Energies are from the Fermi level, and states are counted down to −12 eV, or −17 for S 3p. A shell may have gaps between its marks, so its centre is a mean and needn't be a level. Weight in a distant band can pull a mark far out, and the centre too.", "Densities of states are of both spins, and are converged to about 5%, except beside narrow peaks and in dips. Those at the Fermi level are averaged over about 0.1 eV, so beside a steep edge they take in its tail.", "The rest of the states lies in shells that aren't named, such as most elements' outer s, or in no orbital, as between the atoms. Most metals' empty p shells aren't projected on, so their neighbours' counts and shares take in part of that weight.", "The remaining notes are on the crystal's structure and ground state.", "Without a U, r²SCAN can turn an insulating sulfide or selenide with moments into a metal, as r²SCAN did GaV₄S₈ in our tests, though most such metals had no gap in HSE06 either.", "r²SCAN can give a metal moments that are too large, or that the real one lacks, and can choose the wrong order."], "structure": {"cell": {"a": 7.911, "c": 9.626}, "sites": [["Cu", "3a", 0, 0, 0], ["Co", "9e", 0.5, 0, 0], ["S", "6c", 0, 0, 0.3903], ["S", "18f", 0.0215, 0.2691, 0.8649]], "relaxed_in": "r²SCAN", "starting_structure": "a calculated one from the Open Quantum Materials Database"}, "values": {"filled_shells": {"Cu 3d": {"electrons_per_atom": 9.6, "centre_eV": -2.62, "lower_mark_eV": -4.4, "upper_mark_eV": -1.1}, "Co 3d": {"electrons_per_atom": 7.7, "centre_eV": -2.15, "lower_mark_eV": -4.7, "upper_mark_eV": -1.0}, "S 3p": {"electrons_per_atom": 4.4, "centre_eV": -5.06, "lower_mark_eV": -8.5, "upper_mark_eV": -1.9}}, "states_at_the_fermi_level_per_eV_per_atom": 0.31, "mean_states_per_eV_per_atom_in_ranges_from_the_fermi_level": {"−1.5 to 0 eV": 0.55, "−0.3 to 0 eV": 0.5, "0 to 0.3 eV": 0.29, "0 to 1.5 eV": 0.34}, "shares_at_the_fermi_level_percent": {"S 3p": 44, "Co 3d": 41, "Cu 3d": 9, "the rest": 6}, "states_at_the_fermi_level_per_eV_per_atom_of_its_element": {"Cu 3d": 0.33, "Co 3d": 0.51, "S 3p": 0.2}}, "ground_state": {"method": "r²SCAN", "program": "our DFT code", "energy_above_hull_meV_per_atom": 34, "magnetic_order": "ferromagnetic"}, "notes_on_the_results": {"notes": ["Within 1.5 eV of the Fermi level the density of states, per eV and atom and averaged over about 0.1 eV, is highest (1.46) at −1.45 eV. It stays above half of that from −2.68 to −1.27 eV, which reaches beyond those 1.5 eV. Within 1.5 eV of the Fermi level it is lowest (0.032) at −1.05 eV."]}, "run_times": {"this_property": ["Our DFT code, r²SCAN single point with density of states (12 atoms, 7×7×7 k-mesh, 12×12×12 k-mesh for the density of states, spin-polarised): 43 s on 16 vCPUs (AMD EPYC)."]}}